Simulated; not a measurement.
{"formula": "CsCeGeTe3", "space_group": "Cmcm", "property": "magnetic ordering temperature, exchange couplings and magnons", "method": {"name": "r²SCAN+rVV10 fit to collinear orders' energies, with a classical Monte Carlo", "program": "The DFT code and UppASD 6.0.2", "known_error": "Our tests had too few crystals with such spins to give its error."}, "notes": ["The couplings are from the energies of collinear orders, with the relaxed crystal held. 12 runs were made, in cells of up to 24 atoms. The k-meshes have 20 to 48 points.", "The Curie–Weiss temperature is much rougher than an ordering temperature, and can have the wrong sign where couplings compete.", "With the same couplings, quantum spins S would have mean-field and Curie–Weiss temperatures (S + 1)/S times as large as these classical ones.", "The remaining notes are on the crystal's structure and ground state.", "r²SCAN leaves the 4f electron of trivalent Ce at the Fermi level, which can make an insulator a metal. A partly filled 4f shell has several states in r²SCAN, and a calculation can end in one that is up to 0.1 eV per atom above the lowest.", "Beside the open 4f shell of trivalent Ce, Eu or Yb, the gap in r²SCAN+rVV10 usually opens at the 4f levels, and was 4 to 8 times too narrow in our tests on five oxides.", "r²SCAN+rVV10 can choose the wrong magnetic order, or give one to a crystal that really has none."], "caution": "Some of these results are doubtful; see the notes after them.", "structure": {"cell": {"a": 4.919, "b": 15.763, "c": 12.255}, "sites": [["Cs", "4c", 0, 0.2528, 0.25], ["Ce", "4a", 0, 0, 0], ["Ge", "4c", 0, 0.5337, 0.25], ["Te", "4c", 0, 0.9404, 0.25], ["Te", "8f", 0, 0.3713, 0.5534]], "relaxed_in": "r²SCAN+rVV10", "starting_structure": "a calculated one from the Open Quantum Materials Database"}, "values": {"neel_temperature_K": null}, "ground_state": {"method": "r²SCAN+rVV10", "program": "dft", "energy_above_hull_meV_per_atom": 111, "magnetic_order": "antiferromagnetic"}, "notes_on_the_results": {"notes": ["Because of the f moments of Ce, none of the figures below is given as a value.", "They are fitted to E = −Σ J e·e over pairs of unit vectors, so a positive J favours parallel spins. There are 4 couplings, out to 8.3 Å, which take in those of longer bonds. Of the couplings, 1 is too small to tell from none, and taken as none. The fit misses the energies by 0.05 meV per spin, where those energies span 1.3 meV per spin. So large a misfit could hide weak couplings that matter, so the results are rough. The spins are Ce 1.0 μB, by the orders' net moments. Spin–orbit coupling is left out, and the functional describes the f moments of Ce badly, so what follows may be far from the truth.", "The chief couplings in meV, each with the first atom's number of such neighbours and how their spins lie: Ce–Ce −0.30 (2 at 4.92 Å, opposed), −0.35 (2 at 6.13 Å, opposed), −0.03 (4 at 7.86 Å, parallel).", "All of one atom's couplings add up to: Ce +1.17 meV. In such a sum each counts as positive where it favours this order. In the model, parallel spins lie 1.3 meV per spin above this order, with the structure held.", "In the model this order is stable against every small turn, so no spiral, canting or other order lies lower.", "In a classical Monte Carlo (UppASD) it orders at 1.7 K, against 4.5 K in mean field. In one direction its order has next to no stiffness, since its layers or chains are hardly coupled or since couplings cancel, and a lone layer or chain of such spins never quite orders. So the Monte Carlo's figure is only an estimate: the temperature at which the order spreads across the finite sample that was simulated, or across one of its layers. Whether and where the real crystal orders would depend on its anisotropy and on quantum fluctuations, which are left out. The Curie–Weiss temperature is −5.5 K for these classical spins.", "Magnons, by UppASD's linear spin-wave theory without anisotropy: their band is 2.3 meV wide, and long waves travel at 1.6 km/s in the fastest direction. The long waves' speed in the slowest direction couldn't be settled.", "The remaining notes are on the crystal's structure and ground state.", "The ground state's band edges weren't searched for again with spin–orbit coupling, so its gap with that may be too wide."]}, "run_times": {"this_property": ["r²SCAN+rVV10 single point, 11 runs (spin-polarised): from 1.8 min to 49 min (both of those: 24 atoms, 20 k-points) on 16 vCPUs, summing to 1.7 h.", "r²SCAN+rVV10 single point (12 atoms, 48 k-points, spin-polarised): 3.1 min on 4 vCPUs (AMD EPYC).", "UppASD, classical Heisenberg Monte Carlo temperature scan with the model's ground state and spin waves (4 spins and 16 couplings per cell, supercells of some thousands of spins): 33 s on 16 vCPUs (AMD EPYC).", "Together these used 28 vCPU-hours."]}}